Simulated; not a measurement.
{"formula": "RbCoZrS3", "space_group": "P2_1/m", "property": "band gap", "method": {"name": "HSE06, without phonons or spin–orbit coupling", "program": "dft", "known_error": "In our tests on 44 magnetic insulators of 3d metals, HSE06 missed the measured gap, mostly an edge of absorption, by 0.7 eV on average, and was usually too wide."}, "notes": ["HSE06 can open a false gap in a magnetic chalcogenide, pnictide or intermetallic compound of V, Cr, Fe, Co or Ni that is really a metal, or make a real gap far too wide: in one of our tests three times the measured one.", "Coordinates of k are in the reciprocal axes of the conventional cell.", "The remaining notes are on the crystal's structure and ground state.", "r²SCAN's large moments can open a gap in a chalcogenide or pnictide of Fe, Co or Ni that is really a metal, as FeSe is, though a real gap may also be over twice as wide.", "r²SCAN can choose the wrong magnetic order, or give one to a crystal that really has none."], "values": {"band_gap_eV": 1.05, "gap_type": "indirect", "valence_top_at": "Γ", "conduction_bottom_at": "zone-boundary point k = (0, 0, 0.5)", "least_direct_gap_eV": 1.17, "least_direct_gap_at": "zone-boundary point k = (0, 0, 0.5)"}, "structure": {"cell": {"a": 8.825, "b": 3.722, "c": 9.377, "beta": 113.52}, "sites": [["Rb", "2e", 0.2262, 0.25, 0.2491], ["Co", "2e", 0.0806, 0.25, 0.6063], ["Zr", "2e", 0.6871, 0.25, 0.1627], ["S", "2e", 0.1231, 0.25, 0.8623], ["S", "2e", 0.5268, 0.25, 0.8542], ["S", "2e", 0.7954, 0.25, 0.4562]], "relaxed_in": "r²SCAN", "starting_structure": "a calculated one from the Alexandria database"}, "ground_state": {"method": "r²SCAN", "program": "dft", "energy_above_hull_meV_per_atom": 0, "band_gap_eV": 0.56, "magnetic_order": "antiferromagnetic"}, "notes_on_the_results": {"notes": ["The remaining notes are on the crystal's structure and ground state.", "Against the structure on which the magnetic orders were first compared, the lowest one's relaxation shifts atoms by up to 0.10 Å."]}, "run_times": {"this_property": ["HSE06 single point with band energies, 2 runs (12 atoms, 36 k-points, bands at 6 k-points, spin-polarised): 52 s to 2.3 min each on 16 vCPUs.", "PBEsol+U single point, 2 runs (12 atoms, 12 k-points, spin-polarised): 12 to 15 s each on 4 vCPUs (Intel Xeon).", "PBEsol+U search for the lowest filling of the orbitals (12 atoms, 12 k-points, spin-polarised, light settings): 53 s on 4 vCPUs (Intel Xeon).", "Together these used 56 vCPU-minutes."]}}